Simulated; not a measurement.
{"material": "amorphous Zr₃₂Ge₅Te₆₃ oxide", "nominal_atomic_percent": {"Ge": 1.67, "O": 66.67, "Te": 21.0, "Zr": 10.67}, "how_its_cells_were_made": "The learned potential PET-MAD-S 1.6 cooled 6 melts of about 100 atoms (starting temperature 3500 to 4100 K) at 77 to 89 K/ps, with its pressure corrected to DFT's, to 45% of their starting temperature, and then to 300 K in a few ps. VASP, in r²SCAN+rVV10 without spin, then relaxed each glass's atoms and volume at 0 K. Springs kept the hot anions from pairing. So fast a quench leaves more disorder than a real glass has, and the composition may really crystallise or unmix.", "cell": "Number 4 of 6. One cell's values scatter about the glass's.", "atoms_in_the_cell": {"Ge": 2, "O": 68, "Te": 21, "Zr": 11}, "structure": {"method": "A learned potential's quench, last relaxed in r²SCAN+rVV10 by our DFT code.", "cubic_cell_side_angstrom": 11.631, "positions_angstrom": {"Ge": [[7.75, 2.76, 4.35], [7.08, 5.42, 7.82]], "O": [[1.49, 4.85, 3.32], [5.86, 3.21, 4.75], [2.81, 9.2, 3.71], [5.69, 5.15, 11.48], [8.59, 6.08, 7.12], [0.9, 7.16, 10.89], [3.48, 0.57, 8.55], [9.64, 8.51, 6.45], [0.34, 2.61, 3.13], [3.6, 7.08, 11.5], [6.8, 9.64, 7.31], [3.81, 1.6, 3.38], [3.43, 9.47, 7.4], [6.73, 6.4, 9.17], [8.45, 9.66, 10.79], [11.45, 2.35, 11.56], [9.64, 11.33, 3.75], [7.27, 11.05, 5.01], [2.34, 5.51, 6.63], [10.21, 7.37, 2.56], [9.07, 6.86, 0.26], [0.54, 10.63, 4.6], [7.19, 1.57, 3.18], [6.35, 4.71, 2.47], [9.84, 3.45, 9.47], [10.72, 4.78, 1.83], [11.24, 8.75, 0.62], [1.69, 10.49, 0.85], [9.0, 1.29, 8.23], [10.13, 11.44, 6.41], [0.74, 3.91, 8.44], [10.75, 9.01, 9.02], [10.28, 11.63, 10.44], [1.03, 0.07, 9.85], [5.75, 0.11, 10.42], [6.17, 0.63, 7.73], [6.94, 7.75, 5.16], [2.71, 0.32, 5.52], [10.62, 11.19, 1.39], [8.69, 9.33, 2.18], [7.48, 11.34, 0.82], [2.63, 9.34, 10.13], [3.7, 3.94, 1.56], [2.78, 3.2, 4.87], [8.2, 1.99, 5.9], [4.72, 9.47, 5.2], [8.73, 1.88, 0.08], [6.59, 8.05, 0.79], [3.95, 9.21, 1.42], [5.84, 10.26, 2.67], [10.96, 6.4, 5.79], [11.61, 6.45, 8.48], [2.77, 2.69, 7.29], [5.46, 9.11, 10.45], [9.37, 2.84, 3.47], [0.71, 10.0, 7.33], [1.36, 7.13, 1.86], [0.55, 1.23, 7.7], [11.38, 5.0, 10.93], [4.22, 7.23, 8.87], [4.26, 0.12, 0.75], [7.86, 4.64, 4.66], [3.6, 6.63, 3.58], [7.51, 3.72, 8.15], [1.51, 8.09, 5.92], [8.89, 10.54, 8.34], [1.9, 1.34, 1.47], [5.84, 5.37, 6.58]], "Te": [[5.07, 11.13, 8.79], [5.53, 3.78, 1.07], [2.95, 11.42, 2.02], [9.22, 3.03, 7.67], [10.98, 0.41, 4.84], [5.98, 5.09, 4.61], [1.94, 1.67, 8.92], [9.16, 6.94, 5.49], [9.9, 3.4, 11.36], [10.7, 9.46, 2.29], [5.72, 8.37, 6.46], [8.85, 8.82, 9.16], [10.84, 4.06, 3.55], [1.76, 6.7, 3.72], [8.12, 7.42, 1.79], [1.45, 3.95, 6.56], [3.93, 1.72, 5.35], [4.63, 8.67, 3.23], [2.7, 8.25, 8.62], [1.08, 5.51, 9.65], [8.35, 0.2, 10.76]], "Zr": [[7.62, 11.29, 3.1], [0.27, 0.37, 0.14], [2.27, 9.92, 5.66], [5.69, 10.26, 0.41], [11.12, 6.63, 0.76], [5.39, 7.09, 10.66], [2.21, 8.4, 0.3], [7.86, 11.58, 6.79], [11.58, 7.97, 7.13], [2.38, 3.01, 2.77], [11.07, 11.18, 8.39]]}}, "density": {"method": "The volume that VASP's r²SCAN+rVV10 gave after the learned potential's quench.", "known_error": "It was 4% from the measured density (root mean square) in 45 oxide glasses and dense films.", "g_per_cm3": 5.19}, "thermal_conductivity": {"method": "Calculated by the harmonic theory of Allen and Feldman, in r²SCAN+rVV10 without spin, by our plane-wave PAW DFT code. That relaxed the cell's atoms again at its volume, to 0.003 eV/Å, and found its force constants by perturbation theory, at 500 eV and Γ. They were interpolated to 4×4×4 wavevectors, with the long-ranged forces of the Born charges. A mode's diffusivity sums its couplings to the others by the heat flux, and we gave that sum's delta function a Gaussian's standard deviation of 0.96 meV, which is four spacings of the lower half of the modes. The modes have Bose–Einstein statistics, and the structure is frozen at every temperature. Anharmonicity, the long free paths of sound waves, any electrons' heat and a film's interfaces are left out.", "known_error": "It usually reads low, and it failed its check on films. For about 55 bulk oxide glasses at room temperature, it gave a median 0.8 of the measured value, and 0.65 to 1.1 for eight in ten. About a quarter of those were measured as diffusivities, which we multiplied by our own heat capacities. For 19 oxide and nitride films the median was 0.8 too, but that range was 0.5 to 1.6, and it predicted the changes between one laboratory's films no better than assuming none. In–Zn and In–Ga–Zn oxides read 0.45 to 0.75, and no oxide of Hf or Zr could be checked. Other temperatures are nearly unchecked, and the cold values can be much lower still, as Si₃N₄'s was at 100 K.", "cautions": ["Some of these results are doubtful; see the notes after them."], "at_300_k_w_per_m_k": 0.598, "along_x_y_and_z_at_300_k_w_per_m_k": [0.552, 0.61, 0.633], "by_temperature_w_per_m_k": {"100 K": 0.329, "150 K": 0.432, "200 K": 0.506, "250 K": 0.559, "300 K": 0.598, "400 K": 0.648, "500 K": 0.676, "600 K": 0.693}, "notes_on_the_results": {"cautions": ["In this cell, some interpolated modes away from Γ are imaginary, and are left out."]}}, "dielectric_response": {"method": "Perturbation theory in r²SCAN+rVV10 by our DFT code, on a shifted 2×2×2 mesh, with the ions' part from the harmonic modes at Γ. One soft mode can dominate that part in a cell.", "known_error": "These weren't themselves checked against measurements. In 356 oxide cells both constants were a median 2% above those of a method in VASP, whose static constant erred by about 25% against measured oxides. That one was 1.6 to 1.8 times too high for five of nine films with much La or Zr, and only 0.4 to 0.6 of the four highest measured constants, those of Nb₂O₅, SrTa₂O₆, LaLuO₃ and a bismuth borate.", "electronic_dielectric_constant": 4.26, "static_dielectric_constant": 16.9, "mean_born_charges_e": {"Ge": 3.98, "O": -2.22, "Te": 4.06, "Zr": 5.27}}, "run_times": ["r²SCAN+rVV10 relaxation, perturbation theory with a field and Allen–Feldman sums in our DFT code (102 atoms): 832 s on 16 vCPUs (AMD EPYC)."]}